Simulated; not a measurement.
{"material": "amorphous SiO₂/largely crystalline HfO₂ with an oxide layer of 50% In and 50% Nb", "family": "dipole layers between amorphous silica and largely crystalline hafnia", "design": {"dopant": "Nb", "codopant": "In", "share": 50}, "added_cations_1e14_per_cm2": {"In": 3.63, "Nb": 3.63}, "method": "Learned potentials made this structure. NEP89 quenched the two films, and PET-MAD relaxed them, and then, with every mass set to 25 u, melted the middle of the stack at 5000 K, held it at 3200 K for 4.5 ps, cooled it to 1400 K in 9 ps and then to 100 K, and relaxed it. r²SCAN at 500 eV (PAW, Γ point, dipole correction) then relaxed it for up to 12 steps, towards 0.12 eV/Å. Atoms tagged 0 stayed where the potentials put them, and those tagged 2 moved as one body. The undoped stacks' and crystalline oxides' values were calculated beforehand in the DFT code, with the same PAW files. A threshold shift is the vacuum step of a blank, which is the same stack with a layer of HfO₂, less this stack's.", "check_against_measurements": "This method missed its check: for six elements, differences between mean shifts were 0.32 V off, where 0.25 was allowed and predicting no change gives 0.44. That supports a large change's direction, and not its size. The other quantities are unchecked. No measured shift was compared for In. No measured shift was compared for Nb.", "limits": "There is no silicon channel, gate metal or fixed charge, and the layer was put at the interface by hand. The potentials have no explicit long-range electrostatics. PET-MAD's energies favour large dipoles more than r²SCAN's do, so it probably exaggerates differences between layers. The slab's free faces can set its gap. The melt's height is fixed by an assumed volume for each oxide, which the added thickness mostly repeats.", "note": "This is one small glass. Its step scatters from glass to glass by 0.6 to 1.2 V, depending on the layer, so only the mean of many is a prediction. A state's shares are as the DFT code divides it among the atoms, and another division would give other shares.", "zero_of_the_shifts": "The blank only adds HfO₂ to HfO₂, which should shift nothing, yet its vacuum step lies 0.26 ± 0.05 V from that of the stack with no layer, for an unknown cause. So the zero of these shifts is unsure by about that much, and those from the blank were mostly more negative than the measured ones. This layer's mean shift is negative from the blank and positive from the stack with no layer, so the calculation doesn't show which way it moves a threshold.", "threshold_shift_of_all_cells_V": {"mean": -0.036, "standard_error": 0.068, "cells": 126, "mean_from_the_stack_with_no_layer": 0.229}, "r2SCAN": {"vacuum_step_hafnia_less_silica_eV": -1.973, "slab_gap_eV": 2.851, "highest_filled_state_shares": {"O": 0.95, "Si": 0.0, "Hf": 0.0, "In": 0.04, "Nb": 0.0}, "lowest_empty_state_shares": {"O": 0.35, "Si": 0.01, "Hf": 0.04, "In": 0.01, "Nb": 0.6}, "threshold_shift_V": 0.115, "largest_force_left_eV_per_angstrom": 0.087, "dopants": {"In": {"effective_coordination_number": 4.3, "oxygen_bond_angstrom": 2.104, "share_of_its_oxygens_on_Si": 0.29, "share_of_its_oxygens_on_Hf": 0.41}, "Nb": {"effective_coordination_number": 4.24, "oxygen_bond_angstrom": 1.897, "share_of_its_oxygens_on_Si": 0.06, "share_of_its_oxygens_on_Hf": 0.72}}, "Si_O_Si_bridges": 45, "oxygens_on_one_Si": 6, "O_O_bonds": 0}, "structure_from_the_learned_potentials": {"cell_angstrom": [10.5, 10.5, 29.0], "elements": "O O Si O Si O O O O O Si Si O O O O O O O Si O O Si O O O O O Si O O O O Si O Si O Si O O Si O O O Si O O O Si O Si Si Si Si Si O O O O O O O O O Si Si Si Si O Si O Si Hf O O O Hf Hf O O O O O O Hf Hf O O O O O O O O O O O O O O O Hf Hf O O Hf Hf O O Hf Hf O O O Hf O O Hf Hf Hf O Hf O O O O O Hf O O Hf Hf O Hf O O O O Hf Hf O O Hf Hf O O In Nb O O O O Nb O O Nb In O O O In O Nb O In O O O", "tags": "000100110111100000111011001101010000010101100100101111111100111110000000112212212121222121111221222222112111122221221122112121122211211112121112111111111111111111111111", "positions_angstrom": [[3.497, 2.172, 6.106], [4.709, 10.22, 8.433], [0.591, 2.062, 8.468], [7.552, 2.606, 9.181], [2.102, 1.363, 6.116], [1.678, 7.81, 5.008], [0.736, 2.261, 10.111], [1.882, 9.106, 12.498], [9.574, 1.588, 8.124], [8.747, 0.416, 10.249], [6.884, 4.002, 9.553], [9.275, 5.261, 11.17], [5.597, 3.771, 10.484], [1.025, 2.388, 5.451], [9.637, 4.157, 6.199], [4.038, 8.484, 5.66], [7.383, 0.137, 8.075], [5.687, 0.768, 6.266], [4.714, 8.354, 10.602], [4.843, 4.837, 11.43], [10.225, 5.974, 10.056], [10.448, 8.305, 8.741], [4.623, 1.014, 9.474], [7.914, 4.854, 10.439], [1.365, 6.654, 7.389], [8.922, 6.267, 7.82], [8.277, 7.725, 10.032], [2.341, 7.743, 9.65], [2.509, 8.99, 5.766], [9.192, 9.145, 12.124], [2.26, 10.498, 5.241], [3.333, 1.022, 10.432], [4.19, 7.248, 8.037], [8.236, 1.189, 8.943], [9.948, 6.637, 5.474], [6.011, 10.142, 7.408], [7.526, 5.428, 5.779], [3.906, 7.309, 9.646], [5.747, 3.474, 6.181], [5.113, 10.026, 12.49], [4.978, 2.168, 6.721], [8.465, 5.462, 15.628], [9.94, 3.93, 11.783], [4.911, 2.234, 8.364], [9.001, 5.64, 6.328], [6.803, 8.057, 12.215], [5.216, 6.1, 6.141], [1.629, 1.094, 7.665], [0.342, 2.588, 11.662], [0.963, 3.523, 7.828], [5.228, 8.408, 12.143], [9.454, 7.072, 9.106], [6.048, 0.868, 12.118], [2.588, 4.014, 13.321], [8.308, 7.856, 11.661], [4.21, 5.91, 10.373], [5.842, 5.312, 12.583], [1.53, 2.888, 12.765], [6.573, 4.87, 8.234], [2.074, 9.091, 7.319], [7.582, 0.664, 12.553], [5.918, 0.963, 10.504], [10.155, 1.234, 12.268], [3.308, 3.436, 14.741], [8.96, 0.224, 11.822], [6.244, 4.941, 6.627], [4.938, 7.596, 6.669], [1.471, 7.997, 8.314], [6.199, 8.6, 6.941], [1.042, 6.544, 5.79], [1.518, 5.007, 5.506], [0.704, 3.779, 6.226], [6.362, 9.016, 19.759], [8.604, 9.21, 16.03], [6.283, 6.538, 22.176], [9.783, 4.015, 21.986], [6.31, 3.837, 19.889], [8.033, 5.422, 22.469], [8.029, 9.302, 23.922], [7.995, 10.454, 20.353], [6.283, 4.013, 21.985], [7.939, 5.132, 20.437], [2.783, 6.537, 22.178], [3.282, 0.809, 14.345], [4.532, 5.423, 22.468], [1.031, 0.175, 22.454], [8.036, 6.863, 23.989], [7.986, 2.654, 20.121], [9.782, 1.294, 22.168], [4.289, 6.208, 16.018], [4.65, 7.856, 20.014], [5.871, 8.0, 17.797], [4.57, 5.244, 20.223], [4.53, 9.302, 23.926], [4.533, 6.862, 23.992], [0.858, 7.888, 19.864], [6.28, 9.266, 21.973], [4.531, 4.049, 23.938], [9.783, 6.54, 22.167], [4.531, 1.607, 23.983], [9.783, 9.269, 21.971], [6.284, 8.012, 23.559], [4.74, 6.48, 18.434], [4.574, 10.394, 20.238], [2.783, 9.263, 21.972], [6.692, 9.274, 16.324], [9.536, 3.995, 19.865], [1.042, 4.876, 20.019], [1.132, 0.743, 16.469], [1.032, 5.423, 22.467], [9.783, 8.01, 23.554], [1.033, 4.049, 23.939], [1.032, 1.606, 23.985], [6.098, 3.759, 15.567], [2.783, 8.012, 23.559], [2.782, 1.29, 22.167], [6.641, 10.334, 18.147], [5.144, 2.028, 14.996], [9.783, 2.756, 23.566], [6.282, 2.755, 23.565], [10.153, 2.278, 18.968], [0.94, 0.862, 18.533], [8.031, 4.048, 23.941], [3.552, 4.119, 12.07], [2.781, 4.013, 21.983], [3.551, 4.5, 17.924], [4.407, 7.598, 13.279], [4.531, 0.174, 22.453], [1.028, 6.862, 23.989], [6.282, 1.29, 22.17], [8.114, 1.292, 18.631], [2.959, 3.917, 19.87], [8.032, 1.607, 23.987], [2.78, 8.803, 19.808], [1.129, 10.384, 20.301], [5.384, 2.022, 12.999], [9.664, 10.3, 18.382], [1.031, 9.301, 23.925], [9.616, 8.973, 19.891], [8.032, 0.176, 22.453], [8.264, 2.488, 16.913], [2.728, 8.783, 15.596], [4.426, 1.296, 18.801], [2.782, 2.756, 23.563], [4.535, 2.717, 20.283], [6.065, 0.302, 15.275], [0.857, 6.365, 18.382], [9.155, 7.39, 15.736], [2.842, 10.12, 18.213], [9.136, 4.74, 18.084], [6.353, 5.021, 18.132], [9.836, 7.365, 17.452], [7.684, 4.249, 16.825], [7.992, 7.914, 19.795], [2.245, 5.476, 13.982], [2.759, 0.053, 16.019], [5.746, 6.19, 14.377], [2.493, 2.203, 18.931], [1.371, 5.347, 16.593], [6.995, 7.538, 15.222], [2.985, 0.229, 12.298], [2.837, 7.147, 18.446], [3.026, 4.849, 16.126], [0.083, 7.482, 14.642], [2.112, 7.671, 13.881], [4.112, 1.37, 16.735], [8.921, 6.452, 12.246], [6.17, 2.289, 18.492]]}, "structure_after_r2SCAN": {"cell_angstrom": [10.5, 10.5, 29.0], "elements": "O O Si O Si O O O O O Si Si O O O O O O O Si O O Si O O O O O Si O O O O Si O Si O Si O O Si O O O Si O O O Si O Si Si Si Si Si O O O O O O O O O Si Si Si Si O Si O Si Hf O O O Hf Hf O O O O O O Hf Hf O O O O O O O O O O O O O O O Hf Hf O O Hf Hf O O Hf Hf O O O Hf O O Hf Hf Hf O Hf O O O O O Hf O O Hf Hf O Hf O O O O Hf Hf O O Hf Hf O O In Nb O O O O Nb O O Nb In O O O In O Nb O In O O O", "tags": "000100110111100000111011001101010000010101100100101111111100111110000000112212212121222121111221222222112111122221221122112121122211211112121112111111111111111111111111", "positions_angstrom": [[3.497, 2.172, 6.106], [4.709, 10.22, 8.433], [0.591, 2.062, 8.468], [7.563, 2.608, 9.208], [2.102, 1.363, 6.116], [1.678, 7.81, 5.008], [0.685, 2.244, 10.111], [1.751, 9.126, 12.269], [9.574, 1.588, 8.124], [8.718, 0.402, 10.249], [6.849, 3.989, 9.545], [9.186, 5.27, 11.163], [5.532, 3.722, 10.419], [1.025, 2.388, 5.451], [9.637, 4.157, 6.199], [4.038, 8.484, 5.66], [7.383, 0.137, 8.075], [5.687, 0.768, 6.266], [4.684, 8.362, 10.544], [4.77, 4.797, 11.341], [10.17, 5.978, 10.075], [10.448, 8.305, 8.741], [4.612, 1.018, 9.441], [7.817, 4.889, 10.446], [1.365, 6.654, 7.389], [8.922, 6.267, 7.82], [8.248, 7.746, 9.998], [2.319, 7.725, 9.65], [2.509, 8.99, 5.766], [9.112, 9.14, 12.13], [2.26, 10.498, 5.241], [3.29, 1.074, 10.339], [4.19, 7.248, 8.037], [8.236, 1.189, 8.943], [9.948, 6.637, 5.474], [6.011, 10.142, 7.408], [7.526, 5.428, 5.779], [3.88, 7.301, 9.622], [5.747, 3.474, 6.181], [5.031, 10.019, 12.451], [4.978, 2.168, 6.721], [8.259, 5.56, 15.331], [9.816, 3.914, 11.752], [4.911, 2.234, 8.364], [9.001, 5.64, 6.328], [6.729, 8.055, 12.152], [5.216, 6.1, 6.141], [1.629, 1.094, 7.665], [0.225, 2.582, 11.634], [0.963, 3.523, 7.828], [5.157, 8.406, 12.09], [9.441, 7.084, 9.1], [5.977, 0.847, 12.078], [2.466, 4.047, 13.169], [8.236, 7.865, 11.623], [4.168, 5.889, 10.307], [5.752, 5.28, 12.491], [1.417, 2.906, 12.699], [6.573, 4.87, 8.234], [2.074, 9.091, 7.319], [7.502, 0.655, 12.542], [5.893, 0.924, 10.468], [10.065, 1.237, 12.279], [3.168, 3.508, 14.598], [8.885, 0.217, 11.825], [6.244, 4.941, 6.627], [4.938, 7.596, 6.669], [1.471, 7.997, 8.314], [6.199, 8.6, 6.941], [1.042, 6.544, 5.79], [1.518, 5.007, 5.506], [0.704, 3.779, 6.226], [6.139, 9.126, 19.457], [8.445, 9.331, 15.699], [6.047, 6.652, 21.866], [9.547, 4.129, 21.676], [6.077, 3.953, 19.585], [7.797, 5.537, 22.158], [7.793, 9.416, 23.612], [7.775, 10.575, 20.05], [6.047, 4.128, 21.675], [7.71, 5.236, 20.125], [2.547, 6.651, 21.868], [3.145, 0.904, 14.122], [4.296, 5.538, 22.158], [0.795, 0.289, 22.144], [7.8, 6.977, 23.678], [7.756, 2.774, 19.812], [9.546, 1.408, 21.858], [4.069, 6.328, 15.841], [4.416, 7.977, 19.716], [5.666, 8.111, 17.528], [4.335, 5.361, 19.928], [4.294, 9.417, 23.616], [4.297, 6.976, 23.682], [0.623, 7.998, 19.574], [6.044, 9.38, 21.663], [4.295, 4.163, 23.628], [9.547, 6.654, 21.856], [4.294, 1.721, 23.673], [9.547, 9.383, 21.661], [6.047, 8.126, 23.249], [4.515, 6.598, 18.137], [4.345, 10.506, 19.944], [2.547, 9.378, 21.662], [6.532, 9.364, 16.049], [9.31, 4.096, 19.577], [0.811, 4.993, 19.742], [0.931, 0.859, 16.168], [0.795, 5.537, 22.157], [9.547, 8.125, 23.244], [0.797, 4.163, 23.629], [0.796, 1.72, 23.675], [5.884, 3.955, 15.309], [2.547, 8.126, 23.249], [2.546, 1.404, 21.857], [6.46, 10.433, 17.852], [4.983, 2.148, 14.817], [9.546, 2.87, 23.256], [6.046, 2.87, 23.255], [9.917, 2.392, 18.659], [0.702, 0.98, 18.21], [7.795, 4.163, 23.631], [3.451, 4.09, 11.94], [2.545, 4.127, 21.673], [3.338, 4.585, 17.668], [4.295, 7.578, 13.172], [4.295, 0.288, 22.143], [0.792, 6.976, 23.679], [6.046, 1.404, 21.86], [7.891, 1.413, 18.327], [2.723, 4.023, 19.58], [7.796, 1.721, 23.677], [2.548, 8.909, 19.515], [0.883, 10.498, 19.987], [5.292, 2.062, 12.854], [9.436, 10.413, 18.062], [0.795, 9.416, 23.615], [9.392, 9.098, 19.582], [7.796, 0.291, 22.143], [8.036, 2.602, 16.603], [2.53, 8.876, 15.339], [4.183, 1.415, 18.533], [2.546, 2.87, 23.253], [4.301, 2.838, 19.987], [5.907, 0.434, 15.078], [0.622, 6.473, 18.095], [8.975, 7.504, 15.451], [2.618, 10.225, 17.925], [8.938, 4.864, 17.802], [6.146, 5.14, 17.841], [9.586, 7.479, 17.191], [7.513, 4.382, 16.564], [7.772, 8.035, 19.506], [2.092, 5.519, 13.778], [2.562, 0.139, 15.77], [5.638, 6.126, 14.29], [2.242, 2.309, 18.665], [1.122, 5.413, 16.347], [6.817, 7.617, 15.008], [2.882, 0.23, 12.134], [2.6, 7.261, 18.164], [2.799, 4.973, 15.893], [-0.045, 7.536, 14.43], [1.974, 7.706, 13.656], [3.901, 1.475, 16.49], [8.836, 6.466, 12.234], [5.939, 2.393, 18.201]]}, "run_times": ["melt and quench of 2 cells with the learned potential PET-MAD, 64 runs (168 atoms): 4,223 to 6,777 s each on 4 vCPUs (AMD EPYC).", "r²SCAN relaxation, 127 runs (168 atoms): 143 to 1,041 s each on 16 vCPUs (AMD EPYC, Intel Xeon).", "HSE06 single point, 4 runs (168 atoms): 606 to 761 s each on 16 vCPUs (AMD EPYC, Intel Xeon)."]}